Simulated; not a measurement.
{"formula": "NiSi", "space_group": "Pnma", "property": "vacancy", "of": {"defect": "Ni vacancy", "charge": 0}, "method": {"name": "r²SCAN supercell, relaxed in a fixed cell", "program": "dft", "known_error": "In 25 pure metals the vacancy's energy was 0.3 eV from the measured one on average and up to 1.1 eV off; no alloy or metallic compound was checked, and of magnetic compounds only two oxides, whose O vacancies were 0.3 and 0.9 eV too high."}, "notes": ["It is in a supercell of 64 atoms that repeats every 10.1 Å.", "In the compound the chemical potential of Ni is at most its element's, and wherever it is lower, the vacancy costs less by as much."], "caution": "The crystal's structure or ground state is in some doubt; see the notes after the results.", "values": {"formation_energy_with_its_atom_put_in_its_element_eV": 2.09, "the_same_with_no_atom_moved_eV": 2.35, "element_as": "ferromagnetic fcc Ni (space group Fm-3m)", "change_of_net_moment_muB": 0.0}, "structure": {"cell": {"a": 5.105, "b": 3.353, "c": 5.559}, "sites": [["Ni", "4c", 0.0079, 0.25, 0.1888], ["Si", "4c", 0.1787, 0.25, 0.584]], "relaxed_in": "r²SCAN", "starting_structure": "a measured one from the Crystallography Open Database"}, "ground_state": {"method": "r²SCAN", "program": "dft", "energy_above_hull_meV_per_atom": 0, "magnetic_order": "none"}, "notes_on_the_results": {"notes": ["Relaxing moves the nearest atoms: 6 Si by 0.04 to 0.19 Å inwards; 4 Ni by 0.03 Å outwards on average.", "A learned potential (PET-OMat) gave DFT its first guess, and found no other low minimum by pushing the atoms around this vacancy.", "The remaining notes are on the crystal's structure and ground state.", "Learned potentials relaxed some other structures of this formula and put them higher, and DFT didn't calculate them, so one may still be lower."]}, "run_times": {"this_property": ["The learned potential PET-OMat, relaxations of a supercell with a vacancy (63 atoms, 1 defect position): 25 s on 16 vCPUs (Intel Xeon).", "r²SCAN relaxation in a fixed cell, 2 runs (3×3×3 k-mesh, 4 steps): 5.5 min (64 atoms) and 8.1 min (63 atoms) on 16 vCPUs.", "r²SCAN single point, 5 runs: from 6 s (8 atoms, 1,536 k-points) to 6.0 min (63 atoms, 192 k-points) on 16 vCPUs (AMD EPYC), summing to 13 min.", "r²SCAN single point (8 atoms, 216 k-points): 5 s on 4 vCPUs (AMD EPYC).", "Together these used 7.2 vCPU-hours.", "Its runs, timed or not, include those on the perfect crystal, but not any shared ones behind its element's energy."]}}